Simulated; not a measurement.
{"formula": "Zr8FeGa2", "space_group": "C2/m", "property": "magnetic ground state among collinear orders", "method": {"name": "r²SCAN", "program": "dft", "known_error": "On metals of V to Ni other than oxides and halides in our tests, it told rightly whether a magnet has a net moment or is an antiferromagnet in 82 of 96, made strong magnets' net moments 14% too large on average, and gave moments to 13 of 22 that have no magnetic order. Its competing phases and elements may have used any of our builds. Put on one zero, their energies agreed within 0.13 meV per atom in nine of ten, but about one magnetic run in fifty ended in another state."}, "notes": ["The moments are spins alone, and a site's is that within a sphere whose radius is about 0.4 of its atom's shortest bond.", "A label such as Zr4 counts that element's sites, in the structure's order.", "The polarisation is averaged over about 0.1 eV.", "Moments that are too large can reverse the polarisation's sign, as they do in iron.", "r²SCAN puts the magnetic metals Cr, Fe and Co too low in energy beside many of their compounds, so one that has been made can seem unstable, most of all where that element is among its competing phases.", "In our tests r²SCAN made most magnetic metals' net moments too large, a few by over half. A weak moment can be several times too large, and even a large one may not be real."], "caution": "Some of these results are doubtful; see the notes after them.", "values": {"magnetic_order": "ferrimagnetic", "kind_of_order_is_decided_in_this_method": false, "net_moment_μB_per_formula_unit": 0.08, "magnetisation_T": 0.004, "site_moments_μB": {"Zr4": -0.08, "Fe": 0.45}, "spin_polarisation_at_fermi_level_percent": 1, "list_of_orders": [{"order": "parallel spins on Fe", "energy_meV_per_magnetic_atom": 0}, {"order": "spins opposed in all of the Fe–Fe pairs at 8.71 Å (0.3 μB on Fe)", "energy_meV_per_magnetic_atom": 0.6}, {"order": "no moments", "energy_meV_per_magnetic_atom": 1.0}]}, "structure": {"cell": {"a": 16.89, "b": 4.273, "c": 6.364, "beta": 97.65}, "sites": [["Zr", "4i", 0.0974, 0, 0.5195], ["Zr", "4i", 0.1443, 0, 0.0299], ["Zr", "4i", 0.2828, 0, 0.6577], ["Zr", "4i", 0.4957, 0, 0.2326], ["Fe", "2a", 0, 0, 0], ["Ga", "4i", 0.3186, 0, 0.2247]], "relaxed_in": "r²SCAN", "starting_structure": "a calculated one from the Alexandria database"}, "ground_state": {"method": "r²SCAN", "program": "dft", "energy_above_hull_meV_per_atom": 125}, "notes_on_the_results": {"notes": ["By their coarse meshes of k-points, the list's energies can be several meV off.", "The magnetic order is undecided, since the lowest states are too close to rank with confidence. The values are for one of them. The sites' moments are largely cancelled by an opposed spin that is spread over the other atoms and between them. DFT often gives a metal weak moments that the real one lacks, so this one's may not be real.", "This is the lowest state found from 11 collinear starts. The list's distances and energies, per Fe, are from rougher runs with fewer k-points, on the structure relaxed from parallel spins. With the two compared states relaxed and with the full k-points, the best other state whose large spins aren't parallel, which has no moments, lies 1.1 meV per Fe higher."]}}